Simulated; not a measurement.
{"series": "Permittivity and gap: perovskite BaTiO₃ with 4 M for Ba and 4 Ta for Ti in 8 formula units, with its cations in a quasi-random order, stress-free", "what_changes": "M", "about": "These values are gathered from the members' own records, and the series may have further members that aren't given here. A pair of members is compared in the methods that have both. The methods disagree on it if two put it in opposite orders, each by more than any stated margin, and it's otherwise too close to tell if one is within that margin. Signs are counted likewise. A percentage is null where the mean size is within the margin. Agreement between methods doesn't show that they're right.", "quantities": [{"quantity": "1000 over the mean static permittivity", "methods_and_checks": ["DFT in VASP at 0 K, in small ordered cells, from structures that the learned potential PET-MAD proposed. Each functional has its own relaxations. A ferroelectric cell's permittivity is that of one frozen domain. So a dopant or strain that makes it more polar can lower it here, and yet raise it at room temperature, by bringing the Curie point nearer. No such permittivity has a check against measurements. Of the checks against measurements that bear on such cells, r²SCAN+rVV10 passed 2 and missed 3, as the members' records say. It missed the check of changes with doping and alloying. A doped cell is one arrangement in one shape of cell, either of which can decide the sign of a change."], "members": [{"member": "K", "note": "As the cell repeats, its added K and Ta atoms form an endless network of sites under 4 Å apart. By formal charges, its ions' shifts give a polarisation in µC/cm² of 12.1 in r²SCAN+rVV10, 12.3 in PBEsol and 10.2 in the LDA. Its own record lists a doubt.", "r²SCAN+rVV10": 12.5, "PBEsol": 11.2, "LDA": 11.7}, {"member": "Na", "note": "As the cell repeats, its added Na and Ta atoms form an endless network of sites under 4 Å apart. By formal charges, its ions' shifts give a polarisation in µC/cm² of 12.1 in r²SCAN+rVV10, 12.8 in PBEsol and 14 in the LDA. Its own record lists a doubt.", "r²SCAN+rVV10": 7.8, "PBEsol": 8.7, "LDA": 9.5}], "agreement": {"margin": 0.4, "all methods": {"on_each_member's_sign": {"agree": 2, "disagree": 0}, "on_each_pair's_order": {"agree": 1, "disagree": 0}}, "PBEsol against r²SCAN+rVV10": {"on_each_member's_sign": {"agree": 2, "disagree": 0}, "on_each_pair's_order": {"agree": 1, "disagree": 0}, "mean_difference": -0.2, "mean_absolute_difference_as_percent_of_the_mean_size": 10.8, "mean_absolute_difference_in_changes_between_members_as_percent_of_their_mean_size": 46.8}, "LDA against r²SCAN+rVV10": {"on_each_member's_sign": {"agree": 2, "disagree": 0}, "on_each_pair's_order": {"agree": 1, "disagree": 0}, "mean_difference": 0.45, "mean_absolute_difference_as_percent_of_the_mean_size": 12.3, "mean_absolute_difference_in_changes_between_members_as_percent_of_their_mean_size": 53.2}}}, {"quantity": "the permittivity between fields of ±1 MV/cm along the most polarisable axis", "methods_and_checks": ["DFT in VASP at 0 K, in small ordered cells, from structures that the learned potential PET-MAD proposed. Each functional has its own relaxations. Of the checks against measurements that bear on such cells, r²SCAN+rVV10 passed none and missed 1, as the members' records say. A doped cell is one arrangement in one shape of cell, either of which can decide the sign of a change."], "members": [{"member": "K", "note": "As the cell repeats, its added K and Ta atoms form an endless network of sites under 4 Å apart. The field switches it in r²SCAN+rVV10. Its own record lists a doubt.", "r²SCAN+rVV10": 104.0, "PBEsol": 111.0, "LDA": 92.8}, {"member": "Na", "note": "As the cell repeats, its added Na and Ta atoms form an endless network of sites under 4 Å apart. The field switches it in the LDA. Its own record lists a doubt.", "r²SCAN+rVV10": 115.0, "PBEsol": 113.0, "LDA": 192.0}], "agreement": {"margin": 3.4, "all methods": {"on_each_member's_sign": {"agree": 2, "disagree": 0}, "on_each_pair's_order": {"agree": 0, "disagree": 0, "too_close_to_tell": 1}}, "PBEsol against r²SCAN+rVV10": {"on_each_member's_sign": {"agree": 2, "disagree": 0}, "on_each_pair's_order": {"agree": 0, "disagree": 0, "too_close_to_tell": 1}, "mean_difference": 2.5, "mean_absolute_difference_as_percent_of_the_mean_size": 4.1, "mean_absolute_difference_in_changes_between_members_as_percent_of_their_mean_size": 81.8}, "LDA against r²SCAN+rVV10": {"on_each_member's_sign": {"agree": 2, "disagree": 0}, "on_each_pair's_order": {"agree": 1, "disagree": 0}, "mean_difference": 32.9, "mean_absolute_difference_as_percent_of_the_mean_size": 40.3, "mean_absolute_difference_in_changes_between_members_as_percent_of_their_mean_size": 801.8}}}, {"quantity": "the gap, in eV", "methods_and_checks": ["DFT in VASP at 0 K, in small ordered cells, from structures that the learned potential PET-MAD proposed. Each functional has its own relaxations, but for the hybrids and any G₀W₀, which are on the r²SCAN+rVV10 structures. Of the checks against measurements that bear on such cells, HSE06 passed 1 and missed none, as the members' records say. A doped cell is one arrangement in one shape of cell, either of which can decide the sign of a change."], "members": [{"member": "K", "note": "As the cell repeats, its added K and Ta atoms form an endless network of sites under 4 Å apart. Its own record lists a doubt.", "r²SCAN+rVV10": 2.43, "PBEsol": 2.0, "LDA": 1.9, "HSE06": 3.46, "dielectric-dependent hybrid": 3.6}, {"member": "Na", "note": "As the cell repeats, its added Na and Ta atoms form an endless network of sites under 4 Å apart. Its own record lists a doubt.", "r²SCAN+rVV10": 2.45, "PBEsol": 2.01, "LDA": 1.98, "HSE06": 3.49, "dielectric-dependent hybrid": 3.63}], "agreement": {"margin": 0.02, "all methods": {"on_each_member's_sign": {"agree": 2, "disagree": 0}, "on_each_pair's_order": {"agree": 0, "disagree": 0, "too_close_to_tell": 1}}, "PBEsol against r²SCAN+rVV10": {"on_each_member's_sign": {"agree": 2, "disagree": 0}, "on_each_pair's_order": {"agree": 0, "disagree": 0, "too_close_to_tell": 1}, "mean_difference": -0.435, "mean_absolute_difference_as_percent_of_the_mean_size": 17.8, "mean_absolute_difference_in_changes_between_members_as_percent_of_their_mean_size": 50.0}, "LDA against r²SCAN+rVV10": {"on_each_member's_sign": {"agree": 2, "disagree": 0}, "on_each_pair's_order": {"agree": 0, "disagree": 0, "too_close_to_tell": 1}, "mean_difference": -0.5, "mean_absolute_difference_as_percent_of_the_mean_size": 20.5, "mean_absolute_difference_in_changes_between_members_as_percent_of_their_mean_size": 300.0}, "HSE06 against r²SCAN+rVV10": {"on_each_member's_sign": {"agree": 2, "disagree": 0}, "on_each_pair's_order": {"agree": 0, "disagree": 0, "too_close_to_tell": 1}, "mean_difference": 1.03, "mean_absolute_difference_as_percent_of_the_mean_size": 42.4, "mean_absolute_difference_in_changes_between_members_as_percent_of_their_mean_size": 50.0}, "dielectric-dependent hybrid against r²SCAN+rVV10": {"on_each_member's_sign": {"agree": 2, "disagree": 0}, "on_each_pair's_order": {"agree": 0, "disagree": 0, "too_close_to_tell": 1}, "mean_difference": 1.17, "mean_absolute_difference_as_percent_of_the_mean_size": 48.2, "mean_absolute_difference_in_changes_between_members_as_percent_of_their_mean_size": 50.0}}}]}